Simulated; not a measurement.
{"title": "The binding of Co–O pairs in Cu", "host": {"structure": "face-centred cubic", "space_group": "Fm-3m (225)", "sites_in_the_supercell": 108, "its_shortest_side_Å": 10.7}, "method": "Plane-wave PAW DFT in VASP 6.6.1, at 0 K and with no zero-point energy, in one periodic supercell of the ideal crystal. The learned potential PET-MAD proposed starts, and r²SCAN relaxed them. PBEsol and RPBE are single points on those structures, scaled to each one's own volume, and might themselves prefer others. All three share r²SCAN's corrections for a denser k-mesh and for elastic images. Relaxations were at a fixed lattice, at 420 eV on a 2×2×2 shifted mesh. The pairs' began shaken, and any symmetry that they nearly ended with was then made exact. The guests' values are from final single points at 500 eV, on a 4×4×4 shifted mesh, with Gaussian smearing of 0.2 eV extrapolated to none. The denser mesh is 6×6×6 shifted, with r²SCAN's density held, so VASP warns of its stress and forces, which aren't used. The potential relaxed 33 placings of the pair, and r²SCAN 3 of those: the nearest few, and the potential's lowest. So a lower form, or a bound one further apart, can have been missed. Sites are compared without the correction for images, with a replaced atom going to the bulk. Alone, Co was relaxed with spin. The pairs were relaxed with spin, from one set of starting moments. A run with spin began with a few cycles of PBEsol+U, which aren't meant to converge, so that its moments started full. No value has a U.", "definitions": "A binding energy is the total energy of the two lone guests' cells, less that of the pair's cell and the perfect one, so it's positive where they attract. It's corrected for each cell's elastic energy with its periodic images, by point dipoles in an anisotropic continuum, from r²SCAN's stresses and stiffness in all three methods. Each guest is on the site that r²SCAN found lowest for it alone, of those listed as tried, and may shift in a pair. Only the lowest place of each sort is given, and another, such as a second kind of void, can lie within 0.03 eV. The host lacks only the atoms that the guests replace. No further vacancy, antisite or third guest takes part, and nothing precipitates, though any of those may lie far lower. Spins are collinear, with no spin–orbit coupling. A relaxation volume is that by which the free crystal would swell, and a moment is that in the atom's own sphere. A guest's neighbours are the host's atoms up to 0.35 Å beyond its nearest. A lone guest's offset of under 0.1 Å from its site may only be left from a shaken start.", "lab_check": "Pairs of a substitutional and an interstitial guest missed our mark against measurements. For O with Ti, V and Ta in Nb, r²SCAN binds too weakly by 0.19, 0.14 and 0.24 eV (27, 25 and 80%), so its mean error is 37% of their mean binding, where the mark was 30%. The signs and the order are right. Those measurements (Lauf and Altstetter, Acta Metall. 27, 1979) rest on a model of trapping in alloys of a few per cent. No other host, and no interstitial but O, was checked.", "known_errors": "The cell's size is probably the largest error. Going from 108 to 256 atoms moved r²SCAN's binding energy of the closest pair by 0.004 eV (2%) for Al–Al in Cu and 0.005 (10%) for Cu–Cu in Al, but by 0.08 (48%) for Ti–O in Al, whose greatest fell by 0.06 (60%). So one of under about 0.1 eV may be the cell's, even where the methods agree. Relaxing at the coarser settings can leave 0.02 eV, which is 20% of a weak binding of 0.1 eV. In five cases, denser meshes moved r²SCAN's by up to 0.024 eV (at most 14% of a case's largest), and the other two methods', with the shared correction, by up to 0.04 (at most 42%). In two, a higher cutoff with harder datasets moved them by up to 0.008 eV (5%). Those tests moved a lone guest's relaxation volume by up to 1.3 Å³ (20%). A harder search with the same potential, from another seed, found no lower pair in 6 of 6 cases. All these tests were in Al or Cu, but for one of the self-consistent mesh in Mo. Halving the smearing moves a binding energy by 0.005 eV on average (5% of a weak one), and by up to 0.025. No second code has repeated these values.", "host's_volume_per_atom_Å³": {"r²SCAN": 11.39, "PBEsol": 11.31, "RPBE": 12.41}, "lone_guests_in_r²SCAN": {"Co": {"site": "in place of Cu", "neighbours_Å": "12 Cu at 2.53", "off_its_site_Å": 0.0, "Bader_charge": 0.2, "moment_μB": 1.87, "relaxation_volume_Å³": 0.6, "principal_elastic_dipoles_eV": [0.6, 0.6, 0.6]}, "O": {"site": "between the sites", "other_sites_tried_eV_above_it": {"off-centre in a vacancy of Cu": 0.25}, "neighbours_Å": "6 Cu at 1.97", "Bader_charge": -1.14, "relaxation_volume_Å³": 11.6, "principal_elastic_dipoles_eV": [11.8, 11.8, 11.8]}}, "pairs": [{"distance_Å": 1.91, "binding_energy_eV": {"r²SCAN": 0.199, "PBEsol": 0.277, "RPBE": 0.235}, "of_which_the_corrections_eV": {"for_images": -0.001, "to_the_densest_mesh": 0.0}, "r²SCAN": {"shared_neighbours": 4, "change_in_relaxation_volume_Å³": -0.7, "host's_largest_move_Å": 0.18, "Co": {"neighbours_Å": "4 Cu at 2.46, 4 Cu at 2.56, 4 Cu at 2.77", "off_its_site_Å": 0.15, "Bader_charge": 0.35, "moment_μB": 1.8}, "O": {"neighbours_Å": "4 Cu at 1.97, 1 Cu at 1.98", "Bader_charge": -1.14, "moment_μB": 0.03}}}, {"distance_Å": 3.14, "binding_energy_eV": {"r²SCAN": -0.054, "PBEsol": -0.098, "RPBE": -0.076}, "of_which_the_corrections_eV": {"for_images": 0.002, "to_the_densest_mesh": -0.003}, "r²SCAN": {"shared_neighbours": 3, "change_in_relaxation_volume_Å³": -0.2, "host's_largest_move_Å": 0.19, "Co": {"neighbours_Å": "3 Cu at 2.52, 6 Cu at 2.55, 3 Cu at 2.57", "off_its_site_Å": 0.04, "Bader_charge": 0.2, "moment_μB": 1.88}, "O": {"neighbours_Å": "3 Cu at 1.96, 3 Cu at 1.97", "Bader_charge": -1.14, "moment_μB": 0.0}}}, {"distance_Å": 4.04, "binding_energy_eV": {"r²SCAN": 0.012, "PBEsol": 0.013, "RPBE": 0.019}, "of_which_the_corrections_eV": {"for_images": 0.001, "to_the_densest_mesh": -0.004}, "r²SCAN": {"shared_neighbours": 1, "change_in_relaxation_volume_Å³": -0.2, "host's_largest_move_Å": 0.18, "Co": {"neighbours_Å": "1 Cu at 2.44, 1 Cu at 2.50, 2 Cu at 2.52, 4 Cu at 2.53, 2 Cu at 2.55, 2 Cu at 2.57", "off_its_site_Å": 0.04, "Bader_charge": 0.2, "moment_μB": 1.87}, "O": {"neighbours_Å": "2 Cu at 1.96, 4 Cu at 1.97", "Bader_charge": -1.14, "moment_μB": 0.0}}}], "greatest_binding_energy_of_these_eV": {"r²SCAN": 0.199, "PBEsol": 0.277, "RPBE": 0.235}, "the_methods'_agreement": {"the_closest_form": "attracts in r²SCAN, PBEsol and RPBE", "each_method's_lowest_form": "attracts in r²SCAN, PBEsol and RPBE", "methods_that_prefer_another_form_than_r²SCAN's_by_over_0.02_eV": "none"}, "pairing_constant": {"about": "The number of pairs over the product of the lone guests' numbers, all three counted per host atom, in a dilute solution at equilibrium. It's summed over the listed forms that bind, each by its number of orientations, and has no vibrational or magnetic entropy, so it's good only to an order of magnitude at best. It's less sure where a lone guest rattles on its site, as F does in Cu, whose 24 orientations could as well count as one. The guests may not move fast enough to reach it.", "log10_at_100_°C": {"r²SCAN": 3.5, "PBEsol": 4.5, "RPBE": 4.0}, "log10_at_400_°C": {"r²SCAN": 2.3, "PBEsol": 2.9, "RPBE": 2.6}}, "atoms_near_r²SCAN's_lowest_pair_Å": "Co 0.00 0.00 0.00; O 0.00 0.00 1.91; Cu 1.97 0.00 1.94; Cu -1.97 0.00 1.94; Cu 0.00 1.97 1.94; Cu 0.00 -1.97 1.94; Cu 0.00 0.00 3.89; Cu 1.81 0.00 -1.66; Cu -1.81 0.00 -1.66; Cu 0.00 1.81 -1.66; Cu 0.00 -1.81 -1.66; Cu 1.81 1.81 0.13; Cu -1.81 1.81 0.13; Cu 1.81 -1.81 0.13; Cu -1.81 -1.81 0.13; Cu 1.81 1.81 3.75; Cu -1.81 1.81 3.75; Cu 1.81 -1.81 3.75; Cu -1.81 -1.81 3.75", "run_times": ["a reference's energy against its size, by r²SCAN in VASP (1 atoms): 138 s on 32 vCPUs (AMD EPYC).", "a reference's energy against its size, by PBEsol in VASP (1 atoms): 50 s on 32 vCPUs (AMD EPYC).", "a reference's energy against its size, by RPBE in VASP (1 atoms): 55 s on 32 vCPUs (AMD EPYC).", "a relaxation by r²SCAN at the quick settings, in VASP, 9 runs (108 to 109 atoms): 539 to 5,086 s each on 32 vCPUs (AMD EPYC, Intel Xeon).", "the strained host, for its stiffness, by r²SCAN in VASP, 6 runs (1 atoms): 391 to 592 s each on 32 vCPUs (AMD EPYC).", "tests of the perfect cell for a distortion and a moment, by r²SCAN in VASP (108 atoms): 4,659 s on 32 vCPUs (AMD EPYC).", "a single point by r²SCAN at the final settings, and on a denser mesh with its density held, in VASP, 9 runs (108 to 109 atoms): 1,331 to 20,311 s each on 32 vCPUs (AMD EPYC, Intel Xeon).", "a search with the learned potential PET-MAD, 6 runs: 32 to 103 s each on 8 vCPUs (AMD EPYC, Intel Xeon).", "a single point by PBEsol at the final settings, in VASP, 6 runs (108 to 109 atoms): 366 to 11,017 s each on 32 vCPUs (AMD EPYC, Intel Xeon).", "a single point by RPBE at the final settings, in VASP, 6 runs (108 to 109 atoms): 449 to 5,864 s each on 32 vCPUs (AMD EPYC, Intel Xeon)."]}